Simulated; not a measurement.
{"formula": "Ti3SnH", "space_group": "Pm-3m", "property": "relaxed structure and formation energy", "method": {"name": "r²SCAN", "program": "dft", "known_error": "On compounds other than oxides and halides in our tests, it missed measured formation enthalpies by 0.06 eV per atom and volumes by 1.6% on average. Its competing phases and elements may have used one too. Put on one zero, their energies agreed within 0.13 meV per atom in nine of ten, but about one magnetic run in fifty ended in another state."}, "notes": ["A learned potential took the relaxation's first steps, and DFT finished it. No distortion of lower symmetry was looked for, except any that an order of spins or orbitals brings, so the crystal may be unstable against one.", "The values with spin–orbit coupling rest on a further run, with no atom moved and the spins started along c. All the others leave it out.", "The hull is built from a list of measured and predicted phases of these elements, in the same method. Most of those were relaxed by a learned potential and then loosely by DFT, which in a few left the potential's cell as it was.", "In our tests the cohesive energies of 22 transition metals missed by 0.4 eV per atom on average, and a compound carries its elements' errors in proportion.", "The states at the Fermi level are averaged over about 0.1 eV.", "The formation energy leaves out zero-point energy, which matters with so much hydrogen.", "The formation energy is relative to ω-Ti (lower in r²SCAN than its usual form), grey Sn and H₂ molecules.", "Our list of phases has no other structure of this formula, so none was compared."], "caution": "Some of these results are doubtful; see the notes after them.", "values": {"formation_energy_eV_per_atom": -0.441, "energy_above_hull_meV_per_atom": 0, "cohesive_energy_eV_per_atom": 4.37, "band_gap_eV": 0.0, "states_at_fermi_level_per_eV_per_atom": 0.92, "unenhanced_sommerfeld_coefficient_mJ_per_K2_per_mol_of_atoms": 2.17, "density_g_per_cm3": 6.04, "volume_Å3_per_atom": 14.47, "magnetic_order": "antiferromagnetic", "kind_of_order_is_decided_in_this_method": false, "net_moment_μB_per_formula_unit": 0.0, "formation_energy_with_spin_orbit_eV_per_atom": -0.441, "band_gap_with_spin_orbit_eV": 0.0, "states_at_fermi_level_with_spin_orbit_per_eV_per_atom": 0.92, "dimensions_of_bonding": 3, "is_polar": false, "nearest_neighbours_Å": {"Ti–H": 2.08, "Ti–Sn": 2.95}, "neighbours": {"Ti": "2 H at 2.08 Å (180° apart), 8 Ti at 2.95 Å and 4 Sn at 2.95 Å", "Sn": "12 Ti at 2.95 Å [cuboctahedron]", "H": "6 Ti at 2.08 Å [HTi₆ octahedron]"}, "lowest_mixture_of_other_formulas": [{"formula": "Ti3Sn", "space_group": "Pm-3n", "share_of_atoms": 0.533, "formation_energy_eV_per_atom": -0.344, "structure_is_by_analogy": true}, {"formula": "Ti3SnH3", "space_group": "Pm-3n", "share_of_atoms": 0.467, "formation_energy_eV_per_atom": -0.516, "structure_is_from": "Alexandria"}], "energy_above_that_mixture_meV_per_atom": -17}, "structure": {"cell": {"a": 4.167}, "sites": [["Ti", "3c", 0, 0.5, 0.5], ["Sn", "1a", 0, 0, 0], ["H", "1b", 0.5, 0.5, 0.5]], "relaxed_in": "r²SCAN", "before_relaxation": {"source": "a calculated one from the Materials Project", "space_group": "Pm-3m", "cell": {"a": 4.166}, "sites": [["Ti", "3c", 0, 0.5, 0.5], ["Sn", "1a", 0, 0, 0], ["H", "1b", 0.5, 0.5, 0.5]]}}, "notes_on_the_results": {"notes": ["The relaxed crystal is itself among the listed phases, one from the Materials Project, and the Materials Project or the COD lists a sample in its space group.", "The magnetic order is undecided, since the lowest states are too close to rank with confidence. DFT often gives a metal weak moments that the real one lacks, so this one's may not be real.", "In its magnetic order, a distortion strains the crystal by up to 0.4%, which is averaged out in the structure that is given."]}, "run_times": {"relaxation_and_ground_state": ["r²SCAN single point, 11 runs: from 4 s (5 atoms, 500 k-points, spin-polarised, light settings) to 23 s (10 atoms, 216 k-points, spin-polarised, light settings) on 4 vCPUs (AMD EPYC), summing to 1.7 min.", "r²SCAN relaxation (5 atoms, 500 k-points, spin-polarised, 4 steps): 11 s on 4 vCPUs (AMD EPYC).", "r²SCAN relaxation, 3 runs (10 atoms, spin-polarised): from 8 s (320 k-points, 4 steps) to 16 s (9×9×9 k-mesh, 2 steps) on 16 vCPUs, summing to 33 s.", "r²SCAN single point with band energies (10 atoms, 9×9×9 k-mesh, bands at 162 k-points, spin-polarised): 12 s on 16 vCPUs (AMD EPYC).", "r²SCAN single point with density of states (10 atoms, 5×5×5 k-mesh, 10×10×10 k-mesh for the density of states, spin-polarised): 9 s on 16 vCPUs (AMD EPYC).", "r²SCAN+SOC single point with density of states (10 atoms, 5×5×5 k-mesh, 10×10×10 k-mesh for the density of states): 2.2 min on 16 vCPUs (AMD EPYC).", "Together these used 56 vCPU-minutes."]}}